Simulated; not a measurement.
{"formula": "PBr3", "space_group": "Pnma", "property": "Bader charges", "method": {"name": "r²SCAN+rVV10, with Bader's analysis of the density", "program": "our DFT code", "known_error": "In our tests on over 100 crystals, our DFT code's and VASP's mean charges of an element differed by 0.01 e in the median, and by about 0.3 e at most, in perchlorates, where our DFT code's match a calculation with all the electrons."}, "notes": ["A Bader charge is not an oxidation state: in a salt it's usually smaller, and in an alloy it also counts how the atoms share the space.", "Our own script averages the atoms' charges, and gives any maximum of the density on a bond between two like atoms of a non-metal or metalloid to those atoms.", "The remaining notes are on the crystal's structure and ground state.", "In a crystal of molecules, the gap in r²SCAN+rVV10 was typically 35 to 45% narrower than by G₀W₀ in our tests."], "structure": {"cell": {"a": 7.855, "b": 9.977, "c": 6.446}, "sites": [["P", "4c", 0.0312, 0.25, 0.0292], ["Br", "4c", 0.0946, 0.25, 0.6894], ["Br", "8d", 0.1891, 0.0788, 0.1461]], "relaxed_in": "r²SCAN+rVV10", "starting_structure": "a calculated one from the Materials Project"}, "values": {"mean_charges_e": {"P": 0.93, "Br": -0.31}, "mean_basin_volumes_Å3": {"P": 19.0, "Br": 35.6}}, "ground_state": {"method": "r²SCAN+rVV10", "program": "our DFT code", "energy_above_hull_meV_per_atom": 0, "magnetic_order": "none"}, "run_times": {"this_property": ["Our DFT code, r²SCAN+rVV10 single point with Bader charges (16 atoms, 72 k-points): 37 s on 4 vCPUs (AMD EPYC)."]}}